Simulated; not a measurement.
{"formula": "TlAgCoBr4", "space_group": "I-4", "property": "refractive index and optical absorption", "method": {"name": "r²SCAN+U+rVV10 by independent particles, moved to HSE06's gap, without excitons, local fields, phonons or spin–orbit coupling", "program": "dft", "known_error": "We have no test on magnets, and in our tests on 54 other crystals with direct gaps over 1.2 eV, it missed the refractive index measured below the gap by 3% on average."}, "notes": ["In a magnet one shift for all transitions is crude, and those within an ion's own shell, which colour many such crystals, are missing. If p, d or f levels of Tl form a band edge, spin–orbit coupling mixes them, which can brighten a weak or forbidden transition, though not one that parity forbids.", "The onsets share the error of HSE06's gap. In our tests on 44 magnetic insulators of 3d metals, HSE06 missed the measured gap, mostly an edge of absorption, by 0.7 eV on average, and was usually too wide.", "Coordinates of k are in the reciprocal axes of the conventional cell.", "The remaining notes are on the crystal's structure and ground state.", "In our tests on five chlorides and bromides, the gap in r²SCAN with a U was up to 1.5 eV too narrow.", "r²SCAN+U+rVV10 can choose the wrong magnetic order, or give one to a crystal that really has none."], "caution": "The crystal's structure or ground state is in some doubt; see the notes after the results.", "structure": {"cell": {"a": 7.402, "c": 8.179}, "sites": [["Tl", "2a", 0, 0, 0], ["Ag", "2b", 0, 0, 0.5], ["Co", "2c", 0, 0.5, 0.25], ["Br", "8g", 0.1914, 0.2466, 0.3351]], "relaxed_in": "r²SCAN+U+rVV10 (U = 2.3 eV on Co)", "starting_structure": "a calculated one from the Alexandria database"}, "values": {"refractive_index_at_long_wavelengths": 1.97, "electronic_permittivity": 3.87, "refractive_index_at_589_nm": 2.04, "refractive_index_at_589_nm_by_polarisation": {"across c": 2.08, "along c": 1.94}, "birefringence_at_long_wavelengths": 0.121, "birefringence_at_589_nm": 0.141, "abbe_number": 19, "onset_of_direct_absorption_at_1_per_μm_eV": 3.32, "onset_above_band_gap_eV": 0.19, "onset_of_direct_absorption_at_10_per_μm_eV": 4.84, "direct_absorption_at_589_nm_per_μm": 0, "efficiency_of_an_ideal_solar_cell_0.5_μm_thick_by_direct_absorption_percent": 2.0}, "ground_state": {"method": "r²SCAN+U+rVV10", "program": "dft", "energy_above_hull_meV_per_atom": 81, "magnetic_order": "ferromagnetic", "kind_of_order_is_decided_in_this_method": false}, "notes_on_the_results": {"notes": ["Every transition is moved up by 0.84 eV, which makes the least direct gap 3.27 eV, as in HSE06. The band gap in HSE06 is 3.12 eV, and without a phonon or the flip of a spin nothing is absorbed between the two.", "The transition across r²SCAN+U+rVV10's least direct gap, at a point near k = (0.03, 0.67, 0), is weak: its Kane energy 2|p|²/m is 0.04 eV, as a mean over polarisations (0.02 across c and 0.07 along c). The first transition at that point whose mean Kane energy is 1 eV or more lies 1.63 eV higher.", "The polarisations' onsets lie close together: their spread, from where one reaches 1 per μm to where all do, is 0.05 eV.", "Up to 10 eV, the mean ε₂, smoothed by 0.1 eV, has peaks of 0.70 at 3.9 eV, 5.4 at 5.2 eV, 4.3 at 7.1 eV and 4.8 at 9.2 eV.", "Sunlight (AM1.5G) offers 1.3 mA/cm² above the band gap of 3.12 eV, of which a film 500 nm thick on a mirror, with no reflection at its front, absorbs 0.8 by direct transitions. With only the radiative loss of a perfect absorber with that gap, a film's efficiency would be 2.0%.", "The remaining notes are on the crystal's structure and ground state.", "The crystal's relaxation moved far from the starting structure.", "The magnetic order is undecided, since the lowest states are too close to rank with confidence."]}, "run_times": {"this_property": ["HSE06 single point with band energies (7 atoms, 32 k-points, bands at 1 k-point, spin-polarised): 32 s on 16 vCPUs (Intel Xeon).", "r²SCAN+U+rVV10 single point with independent-particle optics (7 atoms, 192 k-points, 48-point k-mesh for the optics, 85 bands, k·p interpolation between the k-points, spin-polarised): 2.1 min on 4 vCPUs (Intel Xeon).", "r²SCAN+U+rVV10 single point with independent-particle optics (7 atoms, 192 k-points, 1 k-point for the optics, 20 empty bands, spin-polarised): 2.2 min on 4 vCPUs (Intel Xeon).", "Together these used 26 vCPU-minutes."]}}